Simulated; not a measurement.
{"formula": "KIn3O2F6", "space_group": "P-3m1", "property": "orbital make-up of the electronic states", "method": {"name": "r²SCAN, with Löwdin's projections of the states", "program": "our DFT code", "known_error": "In our tests on 61 crystals, our DFT code and VASP agreed within 0.05 eV on a centre and 1 point on a share nine times in ten, but another choice of orbitals often changes a share by 10 to 60% of itself, and typically moves a centre by 0.1 eV, or by 0.3 for an early metal's d and 0.7 for a metal's p."}, "notes": ["Our DFT code projects the states on free atoms' orbitals, made orthogonal by Löwdin's method, and our own script averages over energy, so counts and shares are approximate.", "A shell's centre is the mean energy of the middle 80% of its filled states, over all its element's atoms, and its marks are the means around their 10% and 90% points. Its count includes its share of the bonds, so a formally empty shell has one too.", "What a shell has below the lowest energy that is counted, as in the 2s bands of N, O and F, is left out, so its count can be short.", "Energies are from the valence-band top, and states are counted down to −12 eV, or −17 for K 3p and In 5s. A shell may have gaps between its marks, so its centre is a mean and needn't be a level. Weight in a distant band can pull a mark far out, and the centre too.", "The shares of the highest filled and the lowest empty state are means over any states that are degenerate with them. Those within 0.3 eV can differ, since a flatter band nearby can outweigh that state.", "These states are calculated without spin–orbit coupling, which would split In 5p.", "The remaining notes are on the crystal's structure and ground state.", "The gap of a halide in r²SCAN is typically 25 to 35% too narrow, by our tests."], "caution": "Some of these results are doubtful; see the notes after them.", "values": {"filled_shells": {"K 3p": {"electrons_per_atom": 6.0, "centre_eV": -10.18, "lower_mark_eV": -10.2, "upper_mark_eV": -10.1}, "In 5s": {"electrons_per_atom": 0.5, "centre_eV": -4.46, "lower_mark_eV": -4.9, "upper_mark_eV": -1.7}, "In 5p": {"electrons_per_atom": 0.6, "centre_eV": -2.96, "lower_mark_eV": -4.2, "upper_mark_eV": -1.1}, "O 2p": {"electrons_per_atom": 5.0, "centre_eV": -1.06, "lower_mark_eV": -3.7, "upper_mark_eV": -0.2}, "F 2p": {"electrons_per_atom": 5.6, "centre_eV": -2.7, "lower_mark_eV": -4.2, "upper_mark_eV": -1.6}}, "shares_within_0.3_eV_of_the_valence_band_top_percent": {"O 2p": 77, "F 2p": 17, "In 5s": 1, "In 5p": 1, "the rest": 4}, "shares_within_0.3_eV_of_the_conduction_band_bottom_percent": {"In 5s": 44, "O 2p": 8, "F 2p": 7, "In 5p": 2, "the rest": 40}, "shares_of_the_highest_filled_state_percent": {"O 2p": 77, "F 2p": 17, "In 5s": 2, "the rest": 4}, "shares_of_the_lowest_empty_state_percent": {"In 5s": 42, "O 2p": 7, "F 2p": 6, "the rest": 45}}, "structure": {"cell": {"a": 6.467, "c": 5.928}, "sites": [["K", "1a", 0, 0, 0], ["In", "3f", 0.5, 0, 0.5], ["O", "2d", "1/3", "2/3", 0.3434], ["F", "6i", 0.1732, 0.8268, 0.6946]], "relaxed_in": "r²SCAN", "starting_structure": "a calculated one, made by putting other elements into a structure from the Materials Project or the Crystallography Open Database and relaxing it with the learned potential PET-OMat"}, "ground_state": {"method": "r²SCAN", "program": "our DFT code", "energy_above_hull_meV_per_atom": 74, "magnetic_order": "none"}, "notes_on_the_results": {"notes": ["The highest energy at which K 3p holds most of the states is −10.12 eV, and the next band begins 5.10 eV above that.", "The rest of the states lies in shells that aren't named, such as most elements' outer s, or in no orbital, as between the atoms. At the conduction-band bottom it is so large that the named shells are a poor description. Most metals' empty p shells aren't projected on, so their neighbours' counts and shares take in part of that weight."]}, "run_times": {"this_property": ["Our DFT code, r²SCAN single point with density of states (12 atoms, 5×5×5 k-mesh, 10×10×10 k-mesh for the density of states): 19 s on 16 vCPUs (Intel Xeon)."]}}